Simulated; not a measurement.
{"formula": "NiCr2S4", "space_group": "C2/m", "property": "effective masses", "method": {"name": "r²SCAN without spin–orbit coupling or phonons, as the bare bands' conductivity masses, averaged over each edge's carriers at 300 K", "program": "The DFT code and BoltzTraP2 26.3.1", "known_error": "We have no test on magnets, whose masses depend strongly on the functional."}, "notes": ["A carrier's mass is the harmonic mean over directions.", "The distance to the next band is the least at one k-point, among the states within 0.1 eV of the edge.", "The moments are held in their order, which a real crystal may have lost at 300 K. Another order, even of nearly the same energy, can halve or double a heavy mass.", "The remaining notes are on the crystal's structure and ground state.", "A real form can lie above another if it is made at high pressure or temperature. DFT can also misrank two forms, as r²SCAN puts rutile above anatase, and hcp Co above bcc.", "r²SCAN's large moments can open a gap in a chalcogenide or pnictide of Fe, Co or Ni that is really a metal, as FeSe is, though a real gap may also be over twice as wide.", "r²SCAN can choose the wrong magnetic order, or give one to a crystal that really has none."], "caution": "Some of these results are doubtful; see the notes after them.", "values": {"electron_mass_mₑ": 1.6, "electron_masses_by_direction_mₑ": {"at 2° from a": 1.0, "along b": 1.8, "at 2° from the normal to the ab plane": 3.2}, "electron_density_of_states_mass_mₑ": 1.8, "effective_density_of_conduction_states_at_300_K_per_cm3": 6.1e+19, "distance_to_the_next_conduction_band_of_its_spin_eV": 0.27, "hole_mass_mₑ": 1.3, "hole_masses_by_direction_mₑ": {"along b": 0.62, "at 11° from a": 2.3, "at 11° from the normal to the ab plane": 3.8}, "hole_density_of_states_mass_mₑ": 1.9, "effective_density_of_valence_states_at_300_K_per_cm3": 6.7e+19, "distance_to_the_next_valence_band_of_its_spin_eV": 0.1}, "structure": {"cell": {"a": 12.469, "b": 3.445, "c": 5.898, "beta": 117}, "sites": [["Ni", "2a", 0, 0, 0], ["Cr", "4i", 0.262, 0, 0.2818], ["S", "4i", 0.1208, 0, 0.4474], ["S", "4i", 0.3656, 0, 0.0214]], "relaxed_in": "r²SCAN", "starting_structure": "a calculated one from the Materials Project"}, "ground_state": {"method": "r²SCAN", "program": "dft", "energy_above_hull_meV_per_atom": 10, "magnetic_order": "antiferromagnetic"}, "notes_on_the_results": {"notes": ["The gap of these bands, 0.44 eV, is well under HSE06's, 1.58, but HSE06 can overstate the gaps of such compounds, so either may be the nearer.", "The real crystal may be a metal, without these band edges.", "The magnetic cell is twice as large as the crystal's primitive cell. That folds the bands, so the next band can be the same one, brought from another wavevector.", "The remaining notes are on the crystal's structure and ground state.", "The crystal lies 10 meV per atom above another structure of this formula, one from our own calculations in space group I4_1md.", "Against the structure on which the magnetic orders were first compared, the lowest one's relaxation strains the crystal by up to 1.7% and shifts atoms by up to 0.06 Å."]}, "run_times": {"this_property": ["r²SCAN single point with band energies, 6 runs (14 atoms, 216 k-points, spin-polarised): from 8 s (bands at 12 k-points) to 44 s (bands at 288 k-points) on 16 vCPUs (AMD EPYC), summing to 2.3 min.", "BoltzTraP2, band interpolation and Boltzmann transport (14 atoms, 10 bands, 593 irreducible k-points): 47 s on 4 vCPUs (AMD EPYC).", "Together these used 40 vCPU-minutes."]}}